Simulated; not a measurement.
{"material": "amorphous SiO₂/largely crystalline HfO₂ with an oxide layer of 75% Ra and 25% Ta", "family": "dipole layers between amorphous silica and largely crystalline hafnia", "design": {"dopant": "Ra", "codopant": "Ta", "share": 25}, "added_cations_1e14_per_cm2": {"Ra": 5.44, "Ta": 1.81}, "method": "Learned potentials made this structure. NEP89 quenched the two films, and PET-MAD relaxed them, and then, with every mass set to 25 u, melted the middle of the stack at 5000 K, held it at 3200 K for 4.5 ps, cooled it to 1400 K in 9 ps and then to 100 K, and relaxed it. r²SCAN at 500 eV (PAW, Γ point, dipole correction) then relaxed it for up to 12 steps, towards 0.12 eV/Å. Atoms tagged 0 stayed where the potentials put them, and those tagged 2 moved as one body. The undoped stacks' and crystalline oxides' values were calculated beforehand in the DFT code, with the same PAW files. A threshold shift is the vacuum step of a blank, which is the same stack with a layer of HfO₂, less this stack's.", "check_against_measurements": "This method missed its check: for six elements, differences between mean shifts were 0.32 V off, where 0.25 was allowed and predicting no change gives 0.44. That supports a large change's direction, and not its size. The other quantities are unchecked. No measured shift was compared for Ra.", "limits": "There is no silicon channel, gate metal or fixed charge, and the layer was put at the interface by hand. The potentials have no explicit long-range electrostatics. PET-MAD's energies favour large dipoles more than r²SCAN's do, so it probably exaggerates differences between layers. The slab's free faces can set its gap. The melt's height is fixed by an assumed volume for each oxide, which the added thickness mostly repeats.", "note": "This is one small glass. Its step scatters from glass to glass by 0.6 to 1.2 V, depending on the layer, so only the mean of many is a prediction. A state's shares are as the DFT code divides it among the atoms, and another division would give other shares.", "zero_of_the_shifts": "The blank only adds HfO₂ to HfO₂, which should shift nothing, yet its vacuum step lies 0.26 ± 0.05 V from that of the stack with no layer, for an unknown cause. So the zero of these shifts is unsure by about that much, and those from the blank were mostly more negative than the measured ones.", "threshold_shift_of_all_cells_V": {"mean": -0.951, "standard_error": 0.089, "cells": 128, "mean_from_the_stack_with_no_layer": -0.686}, "r2SCAN": {"vacuum_step_hafnia_less_silica_eV": 1.166, "slab_gap_eV": 2.68, "highest_filled_state_shares": {"O": 0.93, "Si": 0.0, "Hf": 0.03, "Ra": 0.04, "Ta": 0.0}, "lowest_empty_state_shares": {"O": 0.7, "Si": 0.25, "Hf": 0.0, "Ra": 0.05, "Ta": 0.0}, "threshold_shift_V": -2.442, "largest_force_left_eV_per_angstrom": 0.17, "dopants": {"Ra": {"effective_coordination_number": 5.01, "oxygen_bond_angstrom": 2.717, "share_of_its_oxygens_on_Si": 0.14, "share_of_its_oxygens_on_Hf": 0.62}, "Ta": {"effective_coordination_number": 4.04, "oxygen_bond_angstrom": 1.862, "share_of_its_oxygens_on_Si": 0.0, "share_of_its_oxygens_on_Hf": 0.38}}, "Si_O_Si_bridges": 47, "oxygens_on_one_Si": 2, "O_O_bonds": 0}, "structure_from_the_learned_potentials": {"cell_angstrom": [10.5, 10.5, 30.0], "elements": "O O O O O O Si O Si Si Si O O O O O Si Si Si O O O O O O Si Si Si O O O Si O O O O Si O O O O Si O O O O Si Si O O Si Si O O Si O O O O O Si Si Si Si O O O Si O O O Si O O Hf O O Hf Hf Hf O O O Hf O O O O Hf O O O Hf O O Hf O O O O Hf O Hf O O Hf O O O O O O Hf Hf Hf O Hf Hf O O O Hf Hf O Hf O O O Hf O Hf O O O O O O O O Hf Hf O O Hf O Ra O Ra Ta Ra O Ta O O Ra O Ra O Ra O O O O", "tags": "0100011001001011101011011001110111101000011011110111000011000001101010102222111211211221221221212221112212222111221111111222111212112121212222111111111111111111111", "positions_angstrom": [[2.609, 7.785, 8.249], [7.222, 5.383, 11.459], [5.663, 5.964, 8.466], [4.306, 8.141, 6.3], [8.296, 1.01, 6.137], [9.838, 4.098, 10.136], [9.535, 9.09, 11.821], [8.242, 5.737, 7.46], [5.286, 4.387, 8.399], [9.006, 2.799, 10.65], [10.488, 8.053, 6.414], [6.395, 3.799, 7.39], [4.832, 1.17, 13.121], [2.153, 3.563, 5.68], [5.676, 3.798, 9.895], [1.896, 0.433, 10.257], [2.703, 1.866, 10.176], [8.825, 5.439, 5.974], [1.275, 7.381, 9.051], [3.838, 4.085, 7.737], [3.966, 1.576, 9.177], [2.465, 8.354, 15.466], [0.274, 1.742, 5.97], [9.336, 7.46, 11.648], [6.862, 7.627, 12.248], [6.728, 1.001, 6.467], [0.624, 3.317, 6.214], [4.814, 10.364, 12.138], [7.765, 7.098, 9.677], [9.156, 9.761, 10.373], [6.477, 1.127, 8.095], [5.256, 0.556, 9.07], [3.155, 2.259, 11.675], [8.458, 9.556, 12.966], [5.316, 3.706, 12.408], [6.797, 8.0, 7.484], [0.744, 4.225, 9.277], [1.538, 8.068, 5.896], [9.853, 0.628, 8.165], [2.889, 5.972, 6.225], [6.051, 10.086, 6.043], [1.846, 9.616, 11.21], [1.854, 3.178, 9.819], [4.785, 4.361, 5.32], [5.502, 0.19, 10.69], [1.173, 5.789, 9.402], [4.153, 2.629, 12.896], [9.365, 0.711, 9.679], [9.567, 6.902, 5.676], [10.112, 1.606, 10.908], [7.083, 8.735, 13.423], [7.854, 6.851, 11.249], [9.976, 4.324, 5.645], [4.895, 9.647, 8.365], [7.15, 6.618, 8.278], [6.222, 2.207, 5.483], [0.556, 9.589, 12.253], [1.526, 8.232, 10.424], [7.487, 4.775, 5.211], [0.604, 3.731, 7.769], [3.409, 4.463, 6.203], [5.507, 8.925, 7.046], [6.265, 3.812, 5.769], [6.484, 3.968, 11.305], [3.307, 9.652, 11.996], [0.049, 7.833, 8.066], [8.23, 1.888, 9.542], [2.859, 7.511, 6.665], [7.781, 3.048, 11.684], [9.984, 9.557, 6.065], [6.012, 5.686, 14.661], [9.77, 0.587, 6.558], [8.964, 3.717, 22.775], [1.971, 8.968, 22.782], [7.214, 10.382, 23.26], [3.714, 1.322, 24.789], [0.194, 4.863, 21.128], [3.7, 0.906, 19.212], [1.978, 3.482, 20.613], [5.466, 2.469, 24.363], [0.387, 7.641, 20.717], [1.97, 2.184, 18.947], [3.719, 9.013, 24.74], [0.243, 0.912, 19.204], [3.444, 7.602, 20.468], [1.967, 6.246, 22.972], [7.217, 6.572, 24.784], [8.003, 4.005, 15.975], [7.215, 5.132, 23.259], [1.966, 3.718, 22.778], [9.049, 4.796, 19.066], [5.469, 3.715, 22.776], [3.715, 10.381, 23.263], [7.199, 6.492, 17.32], [8.965, 8.966, 22.778], [7.236, 6.167, 19.42], [0.217, 6.572, 24.786], [5.464, 0.994, 22.974], [7.216, 1.323, 24.785], [8.964, 2.098, 18.949], [0.097, 6.106, 19.494], [0.614, 6.952, 17.636], [8.965, 2.469, 24.36], [3.717, 3.764, 24.734], [0.212, 10.165, 21.094], [1.968, 7.717, 24.364], [1.966, 0.996, 22.974], [0.215, 1.324, 24.787], [3.718, 6.57, 24.785], [1.967, 10.056, 19.054], [7.21, 7.576, 20.939], [5.508, 7.3, 19.164], [0.216, 10.383, 23.263], [3.716, 5.132, 23.258], [8.954, 8.751, 20.688], [7.223, 10.074, 21.036], [5.521, 3.385, 20.646], [3.888, 5.97, 19.368], [7.244, 2.292, 20.82], [5.518, 4.736, 19.084], [3.615, 6.465, 17.349], [5.467, 7.718, 24.36], [1.966, 2.469, 24.362], [0.215, 9.014, 24.738], [5.456, 8.717, 20.688], [3.705, 10.127, 21.11], [3.865, 0.741, 17.16], [8.966, 0.993, 22.972], [1.961, 8.962, 20.729], [5.464, 8.966, 22.775], [7.259, 0.802, 19.228], [7.249, 4.842, 21.059], [5.467, 6.244, 22.97], [0.238, 2.359, 20.754], [7.213, 9.015, 24.735], [1.944, 5.059, 19.176], [7.216, 3.766, 24.736], [5.515, 2.053, 18.996], [0.213, 3.765, 24.733], [0.216, 5.133, 23.26], [8.966, 7.718, 24.363], [8.967, 6.245, 22.972], [9.046, 10.037, 19.132], [8.954, 3.406, 20.628], [7.145, 8.344, 14.953], [3.9, 6.009, 13.55], [3.496, 3.195, 14.206], [5.263, 8.836, 16.833], [7.622, 5.808, 15.636], [5.757, 2.672, 16.46], [9.236, 6.498, 15.153], [2.037, 6.823, 16.427], [5.621, 9.433, 13.168], [5.401, 10.016, 19.186], [9.221, 9.049, 16.664], [3.717, 2.35, 20.759], [10.351, 3.558, 16.765], [8.933, 7.344, 19.171], [2.167, 0.592, 15.39], [0.243, 0.882, 17.112], [3.762, 4.857, 21.092], [7.126, 0.434, 17.259], [1.851, 5.439, 15.28]]}, "structure_after_r2SCAN": {"cell_angstrom": [10.5, 10.5, 30.0], "elements": "O O O O O O Si O Si Si Si O O O O O Si Si Si O O O O O O Si Si Si O O O Si O O O O Si O O O O Si O O O O Si Si O O Si Si O O Si O O O O O Si Si Si Si O O O Si O O O Si O O Hf O O Hf Hf Hf O O O Hf O O O O Hf O O O Hf O O Hf O O O O Hf O Hf O O Hf O O O O O O Hf Hf Hf O Hf Hf O O O Hf Hf O Hf O O O Hf O Hf O O O O O O O O Hf Hf O O Hf O Ra O Ra Ta Ra O Ta O O Ra O Ra O Ra O O O O", "tags": "0100011001001011101011011001110111101000011011110111000011000001101010102222111211211221221221212221112212222111221111111222111212112121212222111111111111111111111", "positions_angstrom": [[2.609, 7.785, 8.249], [7.322, 5.345, 11.319], [5.663, 5.964, 8.466], [4.306, 8.141, 6.3], [8.296, 1.01, 6.137], [9.848, 4.151, 10.138], [9.494, 9.15, 11.755], [8.242, 5.737, 7.46], [5.286, 4.387, 8.399], [8.999, 2.853, 10.626], [10.488, 8.053, 6.414], [6.395, 3.799, 7.39], [4.8, 1.232, 13.15], [2.153, 3.563, 5.68], [5.66, 3.797, 9.884], [1.844, 0.503, 10.158], [2.716, 1.894, 10.071], [8.825, 5.439, 5.974], [1.273, 7.413, 9.064], [3.838, 4.085, 7.737], [3.892, 1.58, 8.967], [2.161, 9.103, 15.498], [0.274, 1.742, 5.97], [9.366, 7.519, 11.551], [6.943, 7.497, 12.376], [6.728, 1.001, 6.467], [0.624, 3.317, 6.214], [4.755, 10.486, 12.088], [7.722, 7.144, 9.675], [9.08, 9.815, 10.3], [6.477, 1.127, 8.095], [5.207, 0.594, 9.027], [3.35, 2.261, 11.488], [8.395, 9.621, 12.847], [5.361, 3.77, 12.415], [6.797, 8.0, 7.484], [0.745, 4.256, 9.278], [1.538, 8.068, 5.896], [9.853, 0.628, 8.165], [2.889, 5.972, 6.225], [6.051, 10.086, 6.043], [1.805, 9.714, 11.161], [1.853, 3.225, 9.817], [4.785, 4.361, 5.32], [5.436, 0.368, 10.634], [1.195, 5.816, 9.395], [4.159, 2.7, 12.827], [9.333, 0.769, 9.661], [9.567, 6.902, 5.676], [10.068, 1.64, 10.902], [7.049, 8.802, 13.363], [7.885, 6.854, 11.256], [9.976, 4.324, 5.645], [4.895, 9.647, 8.365], [7.15, 6.618, 8.278], [6.222, 2.207, 5.483], [0.496, 9.692, 12.148], [1.516, 8.304, 10.387], [7.487, 4.775, 5.211], [0.604, 3.731, 7.769], [3.409, 4.463, 6.203], [5.507, 8.925, 7.046], [6.265, 3.812, 5.769], [6.5, 3.973, 11.295], [3.256, 9.784, 11.914], [0.049, 7.833, 8.066], [8.272, 2.009, 9.435], [2.859, 7.511, 6.665], [7.772, 3.011, 11.664], [9.984, 9.557, 6.065], [5.811, 6.0, 14.924], [9.77, 0.587, 6.558], [9.032, 4.666, 22.874], [2.039, 9.917, 22.88], [7.282, 11.331, 23.359], [3.782, 2.271, 24.888], [0.25, 5.821, 21.226], [3.763, 1.836, 19.321], [2.034, 4.425, 20.699], [5.534, 3.418, 24.462], [0.497, 8.585, 20.726], [2.015, 3.12, 19.055], [3.787, 9.962, 24.839], [0.288, 1.843, 19.311], [3.54, 8.563, 20.629], [2.035, 7.195, 23.071], [7.285, 7.522, 24.883], [7.718, 4.856, 16.593], [7.284, 6.08, 23.358], [2.034, 4.667, 22.876], [9.089, 5.73, 19.186], [5.537, 4.664, 22.875], [3.783, 11.33, 23.362], [7.294, 7.572, 17.394], [9.034, 9.915, 22.877], [7.291, 7.112, 19.497], [0.285, 7.521, 24.885], [5.532, 1.943, 23.073], [7.284, 2.272, 24.884], [9.01, 3.024, 19.096], [0.149, 7.01, 19.568], [0.469, 7.552, 17.543], [9.033, 3.418, 24.459], [3.785, 4.713, 24.833], [0.277, 11.102, 21.211], [2.036, 8.666, 24.463], [2.034, 1.945, 23.072], [0.283, 2.273, 24.886], [3.786, 7.52, 24.884], [2.017, 10.982, 19.162], [7.28, 8.522, 21.017], [5.566, 8.253, 19.27], [0.284, 11.332, 23.362], [3.784, 6.08, 23.357], [9.03, 9.69, 20.786], [7.294, 11.024, 21.139], [5.575, 4.34, 20.718], [3.947, 6.944, 19.498], [7.28, 3.238, 20.934], [5.557, 5.717, 19.18], [3.541, 7.588, 17.553], [5.535, 8.667, 24.459], [2.034, 3.418, 24.461], [0.283, 9.963, 24.837], [5.519, 9.663, 20.788], [3.766, 11.095, 21.217], [3.874, 1.591, 17.311], [9.034, 1.942, 23.071], [2.035, 9.91, 20.837], [5.532, 9.915, 22.874], [7.304, 1.736, 19.312], [7.301, 5.796, 21.154], [5.535, 7.192, 23.069], [0.295, 3.316, 20.869], [7.281, 9.964, 24.834], [2.012, 6.007, 19.274], [7.284, 4.715, 24.835], [5.568, 3.001, 19.076], [0.281, 4.714, 24.832], [0.284, 6.082, 23.358], [9.035, 8.667, 24.462], [9.035, 7.194, 23.071], [9.098, 10.954, 19.248], [8.996, 4.34, 20.734], [7.022, 8.649, 14.922], [3.82, 6.139, 13.548], [3.354, 3.36, 13.992], [5.299, 9.711, 16.96], [7.42, 6.516, 15.812], [5.654, 3.36, 16.436], [9.032, 6.673, 14.978], [2.018, 7.57, 16.496], [5.634, 9.433, 12.868], [5.454, 10.95, 19.3], [9.145, 9.817, 16.881], [3.776, 3.313, 20.856], [10.195, 4.484, 16.872], [9.01, 8.279, 19.277], [2.049, 1.309, 15.677], [0.187, 1.747, 17.276], [3.823, 5.814, 21.202], [7.192, 1.245, 17.363], [2.073, 6.077, 15.439]]}, "run_times": ["melt and quench of 2 cells with the learned potential PET-MAD, 64 runs (163 atoms): 2,093 to 5,482 s each on 4 vCPUs (AMD EPYC, Intel Xeon).", "r²SCAN relaxation, 128 runs (163 atoms): 359 to 2,235 s each on 16 vCPUs (AMD EPYC, Intel Xeon).", "HSE06 single point, 4 runs (163 atoms): 521 to 1,198 s each on 16 vCPUs (AMD EPYC, Intel Xeon)."]}